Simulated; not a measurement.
{"formula": "LaIn3", "space_group": "Pm-3m", "property": "sound speeds, the Debye temperature, and rough estimates of the thermal conductivity", "method": {"name": "Christoffel's equation for sound, starting from the crystal as relaxed in MS2", "program": "VASP 6.6.1", "run_in": "MS2", "by_quantity": ["Debye temperature, longitudinal speed of sound, transverse speed of sound: MS2, from the elastic constants"], "in_general": "The elastic constants, from strained cells in the ground state's own method, give the speeds and the Debye temperature. Cahill's model gives the conductivity of a glass, and Slack's formula a rough one for the crystal, with no scattering calculated and the anharmonicity guessed from Poisson's ratio. In our test on 51 measured crystals, with r²SCAN's elastic constants, Slack's was typically off by a factor of 2.6, either way. The ground state's own program gives the stresses. Our own scripts fit the elastic constants to them, and apply the published formulas."}, "structure": {"cell": {"a": 4.718}, "sites": [["La", "1a", 0, 0, 0], ["In", "3c", 0, 0.5, 0.5]], "relaxed_in": "MS2", "starting_structure": "a calculated one from the Materials Project"}, "values": {"longitudinal_sound_speed_of_a_polycrystal_in_km/s": 3.6, "shear_sound_speed_of_a_polycrystal_in_km/s": 2.02, "Debye_mean_of_the_sound_speeds_in_km/s": 2.25, "highest_sound_speed_in_any_direction_in_km/s": 3.67, "lowest_sound_speed_in_any_direction_in_km/s": 1.9, "acoustic_impedance_of_a_polycrystal_in_MRayl": 27.5, "Debye_temperature_from_the_elastic_constants_in_K": 225, "least_lattice_thermal_conductivity_at_300_K_by_Cahill's_model_in_W/(m_K)": 0.46, "lattice_thermal_conductivity_at_300_K_by_Slack's_formula_in_W/(m_K)": null}, "notes_on_the_results": {"notes": ["Sound, from the elastic constants by VASP's MS2: in a polycrystal 3.60 km/s lengthwise and 2.02 in shear, from a bulk modulus of 57.5 GPa, a shear modulus of 31.3 GPa and a density of 7.64 g/cm³. Its acoustic impedance is 27.5 MRayl.", "The three waves' speeds in km/s are 3.51, 2.11 and 2.11 along a. Over all directions they range from 1.90 to 3.67.", "Debye temperature: 225 K, from a mean speed of 2.25 km/s, which is over the single crystal's directions and weights the slowest waves most.", "Cahill's model gives 0.46 W/(m K) at 300 K for the conductivity that its lattice would have as a glass, which is roughly the least that it could have.", "In MS2 it is a metal, whose electrons carry and scatter heat, so Slack's estimate is left out."]}, "run_times": {"this_calculation": ["The learned potential PET-OMat, finite-difference Hessian to precondition DFT's relaxation, 2 runs (4 atoms): 1 s each on 4 vCPUs (AMD EPYC).", "VASP, MS2 relaxation in a fixed cell for the elastic constants, 2 runs (4 atoms, 16×16×16 k-mesh, 1 step): 5.8 to 9.4 min each on 32 vCPUs (AMD EPYC).", "Together these used 8.1 vCPU-hours."]}}